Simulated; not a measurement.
{"formula": "La2Zn3In", "space_group": "Fmmm", "property": "Bader charges", "method": {"name": "r²SCAN, with Bader's analysis of the density", "program": "our DFT code", "known_error": "In our tests on over 100 crystals, our DFT code's and VASP's mean charges of an element differed by 0.01 e in the median, and by about 0.3 e at most, in perchlorates, where our DFT code's match a calculation with all the electrons."}, "notes": ["A Bader charge is not an oxidation state: in a salt it's usually smaller, and in an alloy it also counts how the atoms share the space.", "Our own script averages the atoms' charges, and gives any maximum of the density on a bond between two like atoms of a non-metal or metalloid to those atoms.", "Electrons between the atoms, as in an electride, count as an atom's unless the density has a maximum there."], "caution": "The crystal's structure or ground state is in some doubt; see the notes after the results.", "structure": {"cell": {"a": 7.827, "b": 9.349, "c": 16.172}, "sites": [["La", "8f", 0.25, 0.25, 0.25], ["La", "8g", 0.2386, 0, 0], ["Zn", "8i", 0, 0, 0.1634], ["Zn", "16m", 0, 0.2462, 0.0807], ["In", "8i", 0, 0, 0.3355]], "relaxed_in": "r²SCAN", "starting_structure": "a calculated one from the Alexandria database"}, "values": {"mean_charges_e": {"La": 1.39, "Zn": -0.61, "In": -0.95}, "mean_basin_volumes_Å3": {"La": 24.5, "Zn": 22.8, "In": 30.4}}, "ground_state": {"method": "r²SCAN", "program": "our DFT code", "energy_above_hull_meV_per_atom": 42, "magnetic_order": "ferromagnetic", "kind_of_order_is_decided_in_this_method": false}, "notes_on_the_results": {"notes": ["The remaining notes are on the crystal's structure and ground state.", "The magnetic order is undecided, since the lowest states are too close to rank with confidence. DFT often gives a metal weak moments that the real one lacks, so this one's may not be real."]}, "run_times": {"this_property": ["Our DFT code, r²SCAN single point with Bader charges (12 atoms, 297 k-points, spin-polarised): 41 s on 16 vCPUs (AMD EPYC)."]}}